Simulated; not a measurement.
{"formula": "MgCdSe2", "space_group": "Pmc2_1", "property": "band gap", "method": {"name": "HSE06, without phonons or spin–orbit coupling, but for the values that name the coupling", "program": "dft", "known_error": "In our tests on 150 semiconductors to which it gave 1 to 4 eV, HSE06 missed the measured gap by 0.3 eV on average, and was up to about 1 eV too narrow in ionic ones."}, "notes": ["The change that spin–orbit coupling makes to the gap is from HSE06 made self-consistent with it.", "In our tests on 16 gaps under 4 eV, HSE06 with the coupling was 0.2 eV narrower than measured on average, and it can be 1 eV narrower in an ionic crystal."], "values": {"band_gap_eV": 2.57, "gap_type": "direct", "valence_top_at": "Γ", "conduction_bottom_at": "Γ", "least_direct_gap_eV": 2.57, "band_gap_with_spin_orbit_eV": 2.45, "least_direct_gap_with_spin_orbit_eV": 2.45}, "structure": {"cell": {"a": 4.265, "b": 7.364, "c": 6.928}, "sites": [["Mg", "2a", 0, 0.1665, 0], ["Cd", "2b", 0.5, 0.3317, 0.4983], ["Se", "2a", 0, 0.1594, 0.6297], ["Se", "2b", 0.5, 0.3269, 0.1157]], "relaxed_in": "r²SCAN+rVV10", "starting_structure": "a calculated one from the Alexandria database"}, "ground_state": {"method": "r²SCAN+rVV10", "program": "dft", "energy_above_hull_meV_per_atom": 12, "band_gap_eV": 2.12, "magnetic_order": "none"}, "run_times": {"this_property": ["HSE06 single point with band energies, 2 runs (8 atoms, bands at 5 k-points): 24 s (45 k-points) and 27 s (54 k-points) on 16 vCPUs (AMD EPYC).", "r²SCAN+SOC single point with band energies (8 atoms, 45 k-points, with a search for the band edges over many further k-points): 11 s on 16 vCPUs (AMD EPYC).", "HSE06+SOC single point (8 atoms, 45 k-points): 1.7 min on 16 vCPUs (AMD EPYC).", "r²SCAN single point, 2 runs (8 atoms): 10 s (54 k-points) and 25 s (168 k-points) on 4 vCPUs (AMD EPYC).", "r²SCAN single point with band energies, 2 runs (8 atoms, 54 k-points): 15 s (bands at 4 k-points) and 29 s (bands at 68 k-points) on 4 vCPUs (AMD EPYC).", "Together these used 49 vCPU-minutes."]}}